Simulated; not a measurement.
{"formula": "Cd2(SO4)(OH)2", "space_group": "C2/c", "property": "doping limits", "method": {"name": "r²SCAN supercells of the charged native defects, at one k-point, corrected for their size, and set against HSE06's band edges", "program": "VASP 6.6.1, with our DFT code for the band edges and the permittivity, and pydefect 0.10.1 for the correction", "known_error": "Where two crystals' limits differed by 0.75 eV or more, the one with the lower value had reached the higher measured carrier density in 26 of 26 p-type pairs, mostly against three oxides, and 36 of 47 n-type ones, and in wide gaps the limits can be too hopeful by 0.7 eV or more."}, "notes": ["A limit is the Fermi level at which the first of these native defects costs nothing, and says nothing of whether a dopant dissolves or is shallow.", "The remaining notes are on the crystal's structure and ground state.", "The gap in r²SCAN is typically 20 to 30% too narrow, by our tests."], "caution": "Some of these results are doubtful; see the notes after them.", "values": {"host_band_gap_eV": 4.57, "p_type_limit_above_valence_band_eV": 1.23, "n_type_limit_below_conduction_band_eV": 0.11, "growth_for_these_limits": "the best for each doping", "are_only_lower_bounds": true}, "structure": {"cell": {"a": 11.602, "b": 7.753, "c": 6.485, "beta": 116.74}, "sites": [["Cd", "8f", 0.2487, 0.0974, 0.1866], ["H", "8f", 0.0904, 0.1398, 0.6931], ["S", "4e", 0, 0.3132, 0.25], ["O", "8f", 0.0417, 0.2056, 0.108], ["O", "8f", 0.1093, 0.4248, 0.4058], ["O", "8f", 0.1816, 0.1335, 0.7995]], "relaxed_in": "r²SCAN", "starting_structure": "a calculated one from the Materials Project"}, "ground_state": {"method": "r²SCAN", "program": "our DFT code", "energy_above_hull_meV_per_atom": 0, "magnetic_order": "none"}, "notes_on_the_results": {"notes": ["The limits are from vacancies of Cd, H, S and O; the vacancies of whole OH and SO₄ ions; interstitial Cd, H, S and O; the antisites O on Cd, O on H, O on S, Cd on O, H on O, S on O, S on Cd, S on H, H on Cd and H on S. Net charges are in brackets, with any spin. With its electrons paired, each is taken at its usual charges, or, if it has none, at growing charges of both signs, up to one that is too great for it, and beyond 4 only as far as its ions' full charges lead. Unpaired electrons are tried where one of those states has a level for them. A listed state needn't be the defect's stable one anywhere in the gap, and at a high charge may include carriers that the host traps beside it. No molecular ion was calculated as an interstitial. The supercell has 88 atoms, and its images lie 10.1 Å apart. There, at one mean-value k-point, away from Γ, VASP relaxed 114 defect structures with PBEsol, and then, with r²SCAN, each defect's best at each charge that it held. A relaxation stops, often at its first step in the second functional, once it is predicted to gain under 4 meV more in the first or 8 meV in the second, and that gain is counted. One that runs out of steps may have up to 50 meV left. The size correction (after Kumagai and Oba) uses a static permittivity of 7.0 to 8.1 by axis.", "Aligned by the mean electrostatic potential, HSE06's valence-band top lies 0.79 eV below r²SCAN's, and its conduction-band bottom 0.43 eV above r²SCAN's, whose gap is 3.35 eV with the supercell's settings. The chemical potentials are bounded by the crystal's competing phases, calculated in our DFT code with r²SCAN at 0 K, and by H₂ and O₂ at 1000 K and 1 bar, with free energies from CODATA and the NIST-JANAF tables. Any lower form of its own formula is ignored.", "p-type limit: 1.23 eV, counted from the valence-band top into the gap. With the Fermi level there, interstitial Cd (2+) and interstitial H (+) cost nothing. This is in the growth that favours p-type doping most, with chemical potentials, counted from the elements at 0 K, of −1.72 eV for Cd, −1.12 eV for H, −3.08 eV for S and −1.10 eV for O, in equilibrium with O₂ gas at 1000 K and 1 bar and solid CdSO₄ from the Materials Project.", "In that growth, with the Fermi level at the valence-band top, the formation energies, in the order in which the donors would pin it, are −2.45 eV for interstitial Cd (2+), −1.23 eV for interstitial H (+), −2.29 eV for the SO₄ vacancy (2+), −1.05 eV for the OH vacancy (+), −1.82 eV for the O vacancy (2+), −1.20 eV for Cd on O (3+, spin 1/2), −0.70 eV for Cd on O (2+), 0.27 eV for S on H (3+), 0.73 eV for interstitial S (4+), 0.29 eV for H on O (+), 2.10 eV for S on O (2+), 1.24 eV for interstitial Cd (+, spin 1/2), 1.24 eV for the O vacancy (+, spin 1/2), 4.34 eV for O on Cd (2+), 2.31 eV for O on H (+), 2.78 eV for Cd on O (+, spin 1/2), 4.10 eV for S on O (+, spin 1/2), 4.67 eV for O on Cd (+, spin 1/2) and 5.43 eV for O on S (+, spin 1/2). For Cd on O (4+) and S on Cd (4+) there is only a rough estimate from PBEsol, by which each would pin the Fermi level later. Interstitial Cd (2+) has 2 H at 2.29 Å, 6 O at 2.29 to 2.36 Å, 3 S at 2.96 to 3.27 Å and 2 Cd at 3.15 Å.", "n-type limit: 0.11 eV, counted from the conduction-band bottom into the gap. With the Fermi level there, the H vacancy (−) costs nothing. This is in the growth that favours n-type doping most, with chemical potentials, counted from the elements at 0 K, of −0.55 eV for Cd, −0.71 eV for H, −1.07 eV for S and −1.96 eV for O, in equilibrium with H₂ gas at 1000 K and 1 bar, solid CdS from the Materials Project and solid CdO from the Materials Project.", "In that growth, with the Fermi level at the conduction-band bottom, the formation energies, in the order in which the acceptors would pin it, are −0.11 eV for the H vacancy (−), −0.02 eV for the Cd vacancy (2−), 0.33 eV for H on Cd (−), 0.75 eV for interstitial O (2−), 3.98 eV for H on S (5−), 4.01 eV for H on S (4−, spin 1/2), 1.20 eV for interstitial H (−), 3.16 eV for Cd on O (2−), 3.19 eV for O on Cd (2−), 8.21 eV for O on S (4−), 7.70 eV for O on S (3−, spin 1/2), 2.65 eV for interstitial O (−, spin 1/2), 2.87 eV for the Cd vacancy (−, spin 1/2), 3.07 eV for O on H (−), 3.66 eV for Cd on O (−, spin 1/2), 8.51 eV for O on S (2−), 4.89 eV for O on Cd (−, spin 1/2) and 10.08 eV for O on S (−, spin 1/2). Where a defect costs more at a greater charge, by these energies it never takes that charge with the Fermi level in the gap. For the S vacancy (6−), a lower form of O on S (4−), O on S (6−) and O on S (8−) there is only a rough estimate from PBEsol, by which each would pin the Fermi level later. Around the H vacancy (−), its nearest O (at first 0.97 Å away) moves by under 0.05 Å on average.", "HSE06 often falls short in a gap this wide. DD-RSH-CAM, a hybrid whose exact exchange follows the crystal's screening in r²SCAN, puts the band edges 6.9 eV apart, by our DFT code and without spin–orbit coupling. In oxides that is often 0.5 eV or more too wide. With its edges in place of HSE06's, the same defects would give a p-type limit of 2.89 eV and an n-type limit of 0.79 eV. That can't be trusted across so large a difference, but the limits from HSE06 are probably too hopeful.", "Interstitial S (6+), interstitial S (5+), O on Cd (4+), O on Cd (3+), O on H (3+), O on H (2+), O on S (2+), S on O (4+), S on O (3+), S on H (5+) and S on H (4+) are left out, since each doesn't hold that charge here, and takes electrons from the valence band or from distant atoms. O on Cd (4−), O on Cd (3−), O on H (3−), O on H (2−), Cd on O (4−), Cd on O (3−), S on O (2−) and S on O (−) are left out, since each doesn't hold that charge here, and gives electrons to the conduction band or to distant atoms. Whether a defect holds a charge was tested only in PBEsol or r²SCAN, so a state that is left out might be held with the Fermi level between r²SCAN's band edge and HSE06's. The n-type limit lies beyond r²SCAN's own band edge, so such a state could pin the Fermi level sooner."]}, "run_times": {"this_property": ["Our DFT code, r²SCAN single point (22 atoms, 36 k-points): 15 s on 4 vCPUs (Intel Xeon).", "Our DFT code, HSE06 single point with band energies (22 atoms, 3×3×3 k-mesh, bands at 1 k-point): 52 s on 16 vCPUs (AMD EPYC).", "Our DFT code, r²SCAN single point with band energies (22 atoms, 75 k-points, bands at 4 k-points): 21 s on 4 vCPUs (Intel Xeon).", "Our DFT code, r²SCAN DFPT Γ-point phonons, permittivity and Born charges with their ground state (22 atoms, 36 k-points, further k-points of its own for the field's response): 46 s on 16 vCPUs (AMD EPYC).", "pydefect, finite-size charge corrections, 153 runs: 2 to 4 s each on 4 vCPUs, summing to 6.1 min.", "Our DFT code, r²SCAN DFPT permittivity and Born charges with their ground state (22 atoms, 36 k-points, further k-points of its own for the field's response): 24 s on 16 vCPUs (AMD EPYC).", "Our DFT code, RPA@r²SCAN dielectric matrix at one q-point with its ground state (22 atoms, 2 k-points, 1,087 empty bands, 150 eV screening cutoff): 32 s on 16 vCPUs (Intel Xeon).", "Our DFT code, DD-RSH-CAM single point (22 atoms, 3×3×3 k-mesh): 43 s on 16 vCPUs (AMD EPYC).", "Our DFT code, DD-RSH-CAM's screened stand-in single point with band energies (22 atoms, 3×3×3 k-mesh, bands at 1 k-point): 1.8 min on 16 vCPUs (Intel Xeon).", "Its runs, timed or not, include those on the perfect crystal, and any on an element, but not those behind its hull of competing phases."]}}